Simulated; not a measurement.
{"formula": "CaMgSi", "space_group": "Pnma", "property": "sound speeds, the Debye temperature, and rough estimates of the thermal conductivity", "method": {"name": "Christoffel's equation for sound, starting from the crystal as relaxed in BLYP", "program": "dft", "run_in": "BLYP", "by_quantity": ["Debye temperature, longitudinal speed of sound, transverse speed of sound: BLYP, from the elastic constants"], "in_general": "The elastic constants, from strained cells in the ground state's own method, give the speeds and the Debye temperature. Cahill's model gives the conductivity of a glass, and Slack's formula a rough one for the crystal, with no scattering calculated and the anharmonicity guessed from Poisson's ratio. In our test on 51 measured crystals, with r²SCAN's elastic constants, Slack's was typically off by a factor of 2.6, either way. The ground state's own program gives the stresses. Our own scripts fit the elastic constants to them, and apply the published formulas."}, "structure": {"cell": {"a": 7.555, "b": 4.456, "c": 8.393}, "sites": [["Ca", "4c", 0.0211, 0.25, 0.1786], ["Mg", "4c", 0.1425, 0.25, 0.5628], ["Si", "4c", 0.27, 0.25, 0.8847]], "relaxed_in": "BLYP", "starting_structure": "a measured one from the Crystallography Open Database"}, "values": {"longitudinal_sound_speed_of_a_polycrystal_in_km/s": 6.65, "shear_sound_speed_of_a_polycrystal_in_km/s": 4.13, "Debye_mean_of_the_sound_speeds_in_km/s": 4.55, "highest_sound_speed_in_any_direction_in_km/s": 7.02, "lowest_sound_speed_in_any_direction_in_km/s": 3.79, "acoustic_impedance_of_a_polycrystal_in_MRayl": 14.5, "Debye_temperature_from_the_elastic_constants_in_K": 472, "least_lattice_thermal_conductivity_at_300_K_by_Cahill's_model_in_W/(m_K)": 0.88, "lattice_thermal_conductivity_at_300_K_by_Slack's_formula_in_W/(m_K)": 12.9}, "notes_on_the_results": {"notes": ["Sound, from the elastic constants by the DFT code's BLYP: in a polycrystal 6.65 km/s lengthwise and 4.13 in shear, from a bulk modulus of 46.7 GPa, a shear modulus of 37.1 GPa and a density of 2.17 g/cm³. Its acoustic impedance is 14.5 MRayl.", "The three waves' speeds in km/s are 6.80, 4.06 and 4.04 along a; 6.96, 4.41 and 4.06 along b; 6.16, 4.41 and 4.04 along c. Over all directions they range from 3.79 to 7.02.", "Debye temperature: 472 K, from a mean speed of 4.55 km/s, which is over the single crystal's directions and weights the slowest waves most.", "Cahill's model gives 0.88 W/(m K) at 300 K for the conductivity that its lattice would have as a glass, which is roughly the least that it could have.", "Slack's formula gives 13 W/(m K) at 300 K, for 12 atoms in the primitive cell and a Grüneisen parameter of 1.23, which is only guessed from Poisson's ratio, 0.19. No scattering of phonons was calculated."]}, "run_times": {"this_calculation": ["BLYP relaxation in a fixed cell for the elastic constants, 6 runs (12 atoms, 1,080 k-points): from 24 s (3 steps) to 56 s (4 steps) on 16 vCPUs (AMD EPYC), summing to 3.6 min."]}}